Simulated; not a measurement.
{"reaction": "P(OH)3 → P(OH)2 + OH", "what": "Loss of OH from trihydroxyphosphine as a radical, in the gas", "ligands": {"OH": "hydroxo"}, "about": "Each species is calculated as one uncharged molecule in vacuum, in its lowest form found, whatever its form in a real solid, liquid or vapour. Molecules are chosen to fill series, and some have never been made.", "series": ["Loss of OH from M(OH)3 as a radical, in the gas", "Loss of X from PX3 as a radical, in the gas", "Loss of OH from P(OH)Z2 as a radical, in the gas", "Loss of OH from P(OH)ₙ as a radical, in the gas"], "method": {"program": "The DFT code, in Gaussian basis sets, with all electrons and scalar relativity (X2C).", "structures": "Shapes, conformers and spins were searched with the learned potential OrbMol-v2. The lowest few of each spin were then relaxed in PBE0-D3(BJ), which also gave the harmonic vibrations. That used x2c-TZVPPall on C and H, and the energies' basis on other atoms.", "energies": "Single points on those structures, each with a search for lower electronic states, in x2c-TZVPPall (quadruple zeta from K on) with added diffuse functions, and with no counterpoise correction. Open shells are unrestricted, and so is a singlet where that lowers it. Each species has the spin that is lowest in ωB97M-V, which is the main method. ωB97M(2) is a double hybrid.", "CCSD(T)": "On restricted Hartree–Fock orbitals, in x2c-TZVPPall, plus MP2's change on going to x2c-QZVPPall with added diffuse functions. Hf to Hg instead have cc-pwCVTZ-PP and cc-pwCVQZ-PP, with core potentials. The valence is correlated, with any shells just under it, and the rest is frozen. It isn't extrapolated to a complete basis.", "thermal_terms": "An ideal gas at 1 bar, of rigid rotors with PBE0-D3(BJ)'s unscaled harmonic vibrations. The entropy of modes under about 100 cm⁻¹ is damped by Grimme's formula. Only one conformer counts, so entropies and free energies of floppy molecules are rough. All the methods share these terms, and the spin–orbit shift.", "charges_and_bond_orders": "Intrinsic charges and spin populations come from the DFT code's own form of intrinsic atomic orbitals, and bond orders are Wiberg–Mayer indices in similar orbitals.", "spin_orbit_coupling": "Only degenerate radicals' first-order lowering is counted, from their PBE0 orbitals, or for a free atom from the DFT code's built-in PBE atom."}, "check_against_measurements": "This reaction counts as unchecked, as the check had too few cases like it. On 36 measured main-group bond enthalpies (nearly all to H, halogens or alkyls, and none of them to Ga or In), ωB97M-V is off by a mean of 10 kJ/mol (3.1%), and passes the marks that were set beforehand.", "check_of_the_search": "Of 139 random reactions that were searched again, with 2.5 times the effort and other random starts, 0 of 263 species and 2 of 32 saddles came out over 4 kJ/mol lower. The largest fall in a barrier was 41 kJ/mol (13%). The reaction enthalpies moved by a mean of 0.1 kJ/mol (0.04%). That leaves out 1 whose repeat hadn't ended.", "products_less_reactants": {"enthalpy_at_298_K_kJ_per_mol": {"ωB97M-V": 443.2, "PBE0-D3(BJ)": 424.5, "r²SCAN-D4": 423.0, "ωB97M(2)": 444.5, "CCSD(T)": 440.1}, "agreement": "The 5 values agree on its sign. They span 21 kJ/mol, or 5% of ωB97M-V's.", "its_parts_kJ_per_mol": {"ωB97M-V electronic energy": 456.8, "spin–orbit shift": -0.8, "PBE0-D3(BJ) zero-point energy": -19.2, "heating to 298 K": 6.5}, "PBE0-D3(BJ)_entropy_at_298_K_J_per_mol_K": 165, "ωB97M-V_Gibbs_energy_at_1_bar_kJ_per_mol": {"298 K": 394, "500 K": 360, "700 K": 327}, "D3(BJ)_dispersion's_part_of_PBE0's_value_kJ_per_mol": 3.5}, "the_broken_bond_in_PBE0-D3(BJ)": {"ligand": "OH", "distances_Å": {"P–O": 1.645}, "bond_order": 0.82, "relaxed_force_constant_N_per_m": 402, "ligand's_intrinsic_charge_e": -0.43, "ligand's_Bader_charge_e": -0.77, "electronic_energy_to_part_the_unrelaxed_fragments_kJ_per_mol": 439, "their_relaxation_afterwards_kJ_per_mol": {"the rest": -1, "the ligand": 0}}, "ceilings_on_the_rate": {"method": "A rough ceiling, as no path was searched: the equilibrium constant, times the rate at which the two products would rejoin if every collision of hard spheres 5 Å across did so, and at most kT/h. A barrier to rejoining, a change of spin or the need to line up makes the real rate lower, perhaps by powers of ten. It's the forward rate alone, in the high-pressure limit, so a small molecule at a reactor's pressure can be far slower, and a surface far faster. The rates aren't checked against measurements, and an error of 10 kJ/mol changes one 8-fold at 300 °C. The methods share their entropies, whose error can be tenfold too, and isn't in the spread.", "200 °C": {"log10_of_the_rate_per_s": {"ωB97M-V": -30.3, "PBE0-D3(BJ)": -28.2, "r²SCAN-D4": -28.0, "ωB97M(2)": -30.4, "CCSD(T)": -29.9}, "spread_across_methods_in_powers_of_ten": 2.4, "in_ωB97M-V": {"set_by": "the products' parting", "ΔH_kJ_per_mol": 444, "log10_of_the_prefactor_of_exp(−ΔH/RT)_per_s": 18.7}}, "300 °C": {"log10_of_the_rate_per_s": {"ωB97M-V": -21.8, "PBE0-D3(BJ)": -20.0, "r²SCAN-D4": -19.9, "ωB97M(2)": -21.9, "CCSD(T)": -21.5}, "spread_across_methods_in_powers_of_ten": 2.0, "in_ωB97M-V": {"set_by": "the products' parting", "ΔH_kJ_per_mol": 443, "log10_of_the_prefactor_of_exp(−ΔH/RT)_per_s": 18.7}}, "400 °C": {"log10_of_the_rate_per_s": {"ωB97M-V": -15.8, "PBE0-D3(BJ)": -14.3, "r²SCAN-D4": -14.2, "ωB97M(2)": -15.9, "CCSD(T)": -15.5}, "spread_across_methods_in_powers_of_ten": 1.7, "in_ωB97M-V": {"set_by": "the products' parting", "ΔH_kJ_per_mol": 443, "log10_of_the_prefactor_of_exp(−ΔH/RT)_per_s": 18.6}}}, "species": [{"species": "P(OH)3", "name": "trihydroxyphosphine", "formula": "H3O3P", "spin": "singlet", "starts_relaxed": {"by the learned potential": 32, "by DFT, until clearly higher": 5}, "in_PBE0-D3(BJ)": {"bonds_to_the_centre": [{"ligand": "OH", "count": 1, "distances_Å": {"P–O": 1.611}, "bond_order": 0.88, "relaxed_force_constant_N_per_m": 472, "ligand's_intrinsic_charge_e": -0.42}, {"ligand": "OH", "count": 1, "distances_Å": {"P–O": 1.645}, "bond_order": 0.82, "relaxed_force_constant_N_per_m": 402, "ligand's_intrinsic_charge_e": -0.43}, {"ligand": "OH", "count": 1, "distances_Å": {"P–O": 1.635}, "bond_order": 0.83, "relaxed_force_constant_N_per_m": 430, "ligand's_intrinsic_charge_e": -0.42}], "angles_degrees": {"O–P–O": [96, 103]}, "centre's_charge_e": {"intrinsic": 1.26, "Bader": 2.3}, "dipole_moment_D": 1.72, "highest_filled_level_eV": -7.35, "orbital_gap_eV": 7.05, "zero_point_energy_kJ_per_mol": 114.3, "entropy_at_298_K_J_per_mol_K": 311, "strongest_harmonic_infrared_bands_[cm⁻¹,km/mol]": [[805, 168], [829, 137], [866, 219], [1005, 146], [3886, 203]], "atoms_Å": "P 0.000 0.000 0.000; O 0.109 -0.731 1.431; H 0.692 -0.275 2.051; O 1.565 0.084 -0.500; H 1.744 -0.581 -1.169; O -0.089 1.527 0.579; H -0.087 2.184 -0.121"}}, {"species": "P(OH)2", "name": "dihydroxophosphorus", "formula": "H2O2P", "spin": "doublet", "⟨S²⟩_in_ωB97M-V": 0.753, "starts_relaxed": {"by the learned potential": 32, "by DFT, until clearly higher": 5}, "in_PBE0-D3(BJ)": {"bonds_to_the_centre": [{"ligand": "OH", "count": 1, "distances_Å": {"P–O": 1.652}, "bond_order": 0.92, "relaxed_force_constant_N_per_m": 416, "ligand's_intrinsic_charge_e": -0.39}, {"ligand": "OH", "count": 1, "distances_Å": {"P–O": 1.624}, "bond_order": 0.96, "relaxed_force_constant_N_per_m": 459, "ligand's_intrinsic_charge_e": -0.39}], "angles_degrees": {"O–P–O": [98]}, "centre's_charge_e": {"intrinsic": 0.78, "Bader": 1.5}, "centre's_intrinsic_spin_population": 0.83, "dipole_moment_D": 2.03, "highest_filled_level_eV": -5.22, "orbital_gap_eV": 3.67, "zero_point_energy_kJ_per_mol": 72.5, "entropy_at_298_K_J_per_mol_K": 293, "strongest_harmonic_infrared_bands_[cm⁻¹,km/mol]": [[216, 160], [813, 135], [851, 200], [1014, 102], [3880, 113]], "atoms_Å": "P 0.000 0.000 0.000; O -0.903 0.791 -1.134; H -0.381 1.021 -1.907; O -0.992 0.229 1.265; H -1.435 1.083 1.257"}}, {"species": "OH", "name": "hydroxyl radical", "formula": "HO", "smiles": "[OH]", "spin": "doublet", "⟨S²⟩_in_ωB97M-V": 0.753}], "run_times": ["search over shapes, conformers and spins, with the learned potential OrbMol-v2, 3 runs (2 to 7 atoms): 14 to 25 s each on 4 vCPUs (AMD EPYC, Intel Xeon).", "PBE0-D3(BJ) relaxations and vibrations, in the DFT code, 3 runs (2 to 7 atoms): 5 to 64 s each on 4 vCPUs (AMD EPYC).", "single points in four functionals, with PBE0's charges and bond orders, in the DFT code, 3 runs (2 to 7 atoms): 8 to 33 s each on 4 vCPUs (AMD EPYC).", "CCSD(T) in a triple-zeta basis, and MP2 in a quadruple-zeta one, in the DFT code (7 atoms): 22 s on 8 vCPUs (AMD EPYC).", "CCSD(T) in a triple-zeta basis, and MP2 in a quadruple-zeta one, in the DFT code, 2 runs (2 to 5 atoms): 3 to 19 s each on 4 vCPUs (AMD EPYC).", "PBE0-D3(BJ) single points of the two unrelaxed fragments, in the DFT code (5 atoms): 5 s on 4 vCPUs (AMD EPYC)."]}